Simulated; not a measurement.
{"formula": "AgAlSbS4", "space_group": "Imma", "property": "Mössbauer parameters", "of": {"nucleus": "121Sb"}, "method": {"name": "r²SCAN", "program": "dft", "known_error": "In our tests its isomer shifts missed 16 measured ones by 0.5 mm/s on average, and its quadrupole couplings missed 83 measured ones of various elements, three of them Sb's, by 10% in the median."}, "notes": ["The parameters are for atoms at rest. Velocities are for the γ ray of 37.13 keV. The coupling is eQVzz, for the ground level's tabulated quadrupole moment Q of −543 mb (Stone, IAEA, INDC(NDS)-0833, 2021).", "The isomer shift is against InSb, from the density at the nucleus by a straight line that is fitted to the measured shifts of 16 sites. In our tests that line put InSb itself at +0.47 mm/s, and not at zero. How well it ranks similar crystals hasn't been tested.", "Spin–orbit coupling is left out, which can move the gradients at and beside Sb. In our tests it moved some heavy elements' by next to nothing, and Bi's in Bi₂Se₃ by over half.", "Where the asymmetry is near 1, the signs and Vzz's axis say little."], "structure": {"cell": {"a": 7.294, "b": 7.637, "c": 10.599}, "sites": [["Ag", "4e", 0, 0.25, 0.647], ["Al", "4c", 0.25, 0.25, 0.25], ["Sb", "4a", 0, 0, 0], ["S", "8h", 0, 0.0366, 0.2467], ["S", "8i", 0.2498, 0.25, 0.4795]], "relaxed_in": "r²SCAN", "starting_structure": "a calculated one from the Alexandria database"}, "values": {"sites": {"Sb": {"isomer_shift_mm_per_s": -4.27, "quadrupole_coupling_mm_per_s": 1.11, "Vzz_1e21_V_per_m2": -2.53, "asymmetry": 0.83, "Vzz_axis": "along c (towards a neighbouring S)"}}}, "ground_state": {"method": "r²SCAN", "program": "dft", "energy_above_hull_meV_per_atom": 68, "magnetic_order": "none"}, "notes_on_the_results": {"notes": ["By Löwdin's projections, Sb's valence shell holds 1.73 s and 2.34 p electrons, of which the p orbital along the axis of Vzz holds 0.79 electrons, and the two across it 0.78 each on average. These counts move charge from anions to cations, so they compare only between sites with like neighbours, and to about 0.03 electron. In our tests an imbalance of under 0.2 electron followed the gradient poorly. In a few test crystals an s electron was worth about −19 mm/s of shift, and a p electron +1."]}, "run_times": {"this_property": ["r²SCAN single point with electric field gradients, 2 runs (14 atoms): 9 s (300 k-points) and 15 s (9×9×9 k-mesh) on 16 vCPUs (AMD EPYC).", "r²SCAN single point (14 atoms, 300 k-points): 14 s on 16 vCPUs (AMD EPYC).", "Together these used 10 vCPU-minutes."]}}